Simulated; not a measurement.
{"formula": "Zr3In", "space_group": "Pm-3m", "property": "optical response and colour of a metal", "method": {"name": "r²SCAN", "program": "dft", "known_error": "In our tests on 21 metals, its reflectance near 633 nm missed the measured one by 4 percentage points in the median, but by 19 to 28 in copper, TiN and AuAl₂, and in an earlier test by 38 in VN."}, "notes": ["The spectrum is that of independent particles, without local fields or spin–orbit coupling. The free electrons' damping isn't calculated, but taken as 0.1 eV. The transitions between bands are smeared by 0.1 eV, and their lifetimes, which would smooth peaks and dips, are left out.", "A reflectance is a flat surface's at normal incidence, and the colour is that of its mirror reflection in daylight. They and ε are means over polarisations. The film is free-standing and has that mean ε, and the sunlight is AM1.5G. The sphere is far smaller than the wavelength, and a value for a range is a mean over photon energy.", "The lowest plasmon is taken as the first energy at which ε₁ rises through zero with an ε₂ under 2, or under 5 if that zero is sharp. The strongest peak of energy loss can lie far higher. Over 8 eV ε₁ often grazes zero, so the plasmon can be many eV wide, and another zero could have counted. Its energy hasn't been tested against measurement."], "caution": "The crystal's structure or ground state is in some doubt; see the notes after the results.", "structure": {"cell": {"a": 4.465}, "sites": [["Zr", "3c", 0, 0.5, 0.5], ["In", "1a", 0, 0, 0]], "relaxed_in": "r²SCAN", "starting_structure": "a measured one from the Crystallography Open Database"}, "values": {"unscreened_plasma_energy_of_free_electrons_eV": 3.75, "lowest_plasmon_eV": 15.82, "interband_onset_eV": null, "reflectance_percent": {"450 nm": 53, "550 nm": 56, "633 nm": 56, "650 nm": 56}, "permittivity_at_633_nm": {"ε1": -1.4, "ε2": 21}, "interband_ε2": {"0.5 eV": 64, "0.75 eV": 66, "1 eV": 50, "1.25 eV": 40, "1.5 eV": 30, "2 eV": 21, "3 eV": 15, "5 eV": 5.0}, "plasmonic_quality_−ε1/ε2_at_633_nm": 0.07, "colour_CIELAB": {"L*": 80, "a*": -2, "b*": 2, "C*": 3}, "sunlight_absorbed_by_an_opaque_piece_percent": 38, "daylight_through_a_10_nm_film_percent": 21, "absorption_of_a_small_sphere_in_water_um2_per_um3": {"400 to 700 nm": 15, "700 to 1350 nm": 4.5}, "mean_interband_ε2_from_800_to_2500_nm": 50}, "ground_state": {"method": "r²SCAN", "program": "dft", "energy_above_hull_meV_per_atom": 0, "magnetic_order": "none"}, "notes_on_the_results": {"notes": ["The mean ε₁ first rises through zero at 0.58 eV, but with an ε₂ of 68 that is too damped to count as a plasmon. The lowest zero that is sharp, or has little loss, is the plasmon at 15.82 eV.", "Up to 8 eV, the mean ε₂ of the transitions between bands has local peaks of 14 at 3.9 eV and 11 at 6.8 eV. It is already over 1 at 0.3 eV, the lowest energy that is looked at, so no onset is given. A clear window, in which it stays under 1 just above the plasmon, is looked for only where the plasmon lies under 5 eV.", "Between 0.5 and 5 eV, a small sphere of it in water absorbs with its most prominent peak at 4.92 eV, where its cross-section for each volume is 100 μm² per μm³ and ε is −2.4 + 5.0i. The sphere's plasmon needs ε₁ near −3.5 and a small ε₂.", "The remaining notes are on the crystal's structure and ground state.", "Learned potentials relaxed some other structures of this formula and put them higher, and DFT didn't calculate them, so one may still be lower."]}, "run_times": {"this_property": ["r²SCAN single point with independent-particle optics (4 atoms, 686 k-points, 41 empty bands): 54 s on 4 vCPUs (AMD EPYC)."]}}